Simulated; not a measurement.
{"material": "A free film of tetragonal (P4₂/nmc) ZrO2 with (100) faces, 8 layers of cations thick, at -3% biaxial strain, bare", "series": ["A free film of tetragonal (P4₂/nmc) ZrO2 with (100) faces, 8 layers of cations thick, bare. What changes is the strain.", "A free film of a compound in the phase tetragonal (P4₂/nmc) with (100) faces, 8 layers of cations thick, at -3% biaxial strain, bare. What changes is the compound.", "A free film of ZrO2 with faces that come from the fluorite cube's {110}, 8 layers of cations thick, at -3% biaxial strain, bare. What changes is the phase and its face."], "method": "Plane-wave PAW DFT in VASP 6.6.1, with static nuclei and a 600 eV cutoff, on a neutral periodic film of Zr16O32 with 14 Å of vacuum and a dipole correction. It was cut from the crystal's r²SCAN+rVV10 structure (indexed on a cell of 3.595, 3.595 and 5.204 Å at 90.0°, 90.0° and 90.0°), with a face of 5.048 × 6.974 Å at 90.0°. Energies are on a 2×1 k-mesh that is shifted off Γ. Levels are on a 2×2 one with Γ, which can miss a band's edge, and so are HSE06's energies, as differences from r²SCAN+rVV10's. One-shot HSE06 is HSE06's energy and levels on r²SCAN+rVV10's orbitals, without self-consistency. There is no vibrational energy, substrate or electrode. The learned potential PET-MAD, with an electrostatic term of ours, relaxed 213 arrangements of a face on 1 cut between the layers of cations, with the inside held, and then 44 whole films. It also relaxed 15 starts made from the forms that like films take at another thickness or strain, in a smaller cell or in a like compound. With steps from PET-MAD, r²SCAN+rVV10 relaxed 6 structures, and this is the lowest. The others ended +0.14, +0.14, +0.14, +0.14 and +0.28 eV from it. One that only DFT keeps may have little or no barrier against leaving its phase. No larger cell was searched, and no other phase unless this film or a like one fell into it. Every atom was free, with no symmetry. The other functionals' values are single points on that structure and on its crystal's. By our own marks, a film keeps its phase if at most a twentieth of its middle layers' bonds break, as few are new, and as vectors they lie within 0.3 Å of the crystal's on average, and keep 40% of the differences between their lengths. A bond that moves by over 1.2 Å counts as broken.", "known_errors": ["r²SCAN+rVV10's bare surface energies, as means over Wulff shapes, against 17 measured on oxides, nearly all by calorimetry on powders: 28% off on average (our mark is 25%), and 7 are too large in size; the changes between them are 79% off (mark 50%), and 37 of 49 go the right way. This missed our marks. The measurements disagree too: monoclinic ZrO2 has 3.45 J/m² by its heat of solution (Radha et al., 2009), and 1.93 by that of adsorbing water (Drazin and Castro, 2015).", "r²SCAN+rVV10's shifts of the outer atoms, against 18 from diffraction on TiO2, Al2O3, MgO and ZnO: 64% off on average (our mark is 40%), and 12 are too large in size; 16 of 18 have the right sign. This missed our marks.", "The crystals' ionisation energies in HSE06, one-shot or self-consistent, against 9 from photoemission on oxides and GaN: 7% off on average (our mark is 10%), and 3 are too large in size; the changes between them are 71% off (mark 50%), and 24 of 27 go the right way. This missed our marks.", "A search with twice the effort, from another seed, found a lower form, by over 0.02 J/m², in 0 of 40 bare films that keep their phase. The largest gain was 0.00 J/m², or 0% of their mean surface energy.", "The records give the forms so found, but a film with no such start may have missed as much.", "In PBEsol, Quantum ESPRESSO's energies for each area differ from VASP's by 1.1% on average, in 82 of our bare films.", "On average over the 319 of our bare ZrO2 films that had both, one-shot HSE06 differs from self-consistent HSE06 by 0.2% in the energy for each area, +0.05 eV (+0.6%) in the ionisation energy and +0.12 eV (+2.4%) in the gap."], "doubts": ["Some of these results are doubtful; see the notes after them."], "thickness_at_the_crystal's_density_nm": 1.47, "r²SCAN+rVV10_phase": "Of the 96 bonds that its middle has as cut, it has broken 10, and it has made 0 new. As vectors they lie 0.52 Å from the crystal's, and have 21% of the differences between their lengths. The coordination there is 6.6. So it has left its phase, as it was cut. Of the compound's crystals that we calculated, each turned and strained to fit, the nearest to its middle is tetragonal (P4₂/nmc), with the atoms a root-mean-square 0.29 Å off, and the next is non-polar orthorhombic (Pbcn), at 0.30 Å. That is no close fit.", "energies": {"about": "The film's energy over that of its crystal under the same strain, for the area of its two faces, so it's their mean.", "excess_energy_J_per_m2": {"r²SCAN+rVV10": 1.537, "r²SCAN": 1.215, "PBEsol": 1.24, "LDA": 1.671, "one-shot HSE06": 1.12, "HSE06": 1.126, "spread_as_percent_of_the_main_value": 36}, "the_compound's_usual_phase": "monoclinic (P2₁/c)", "the_film's_energy_over_that_phase's_crystal_meV_per_cation": {"r²SCAN+rVV10": 546.0, "r²SCAN": 488.6, "PBEsol": 463.4, "LDA": 519.6, "one-shot HSE06": 460.0, "HSE06": 459.2}, "its_own_crystal's_part_of_that_meV_per_cation": {"r²SCAN+rVV10": 123.8, "r²SCAN": 155.0, "PBEsol": 122.8, "LDA": 60.7, "one-shot HSE06": 152.3, "HSE06": 150.0}}, "r²SCAN+rVV10_stress": {"about": "The film's stress beyond its crystal's, as the mean of its two faces. It's positive where a face would shrink, and x is along the cell's first axis.", "excess_stress_N_per_m": {"xx": 3.86, "yy": 14.48, "xy": -0.02}, "the_crystal's_own_GPa": {"xx": -11.88, "yy": -9.27, "xy": 0.05}}, "levels_eV": {"the_top's_vacuum_over_the_bottom's": {"r²SCAN+rVV10": 0.0, "r²SCAN": 0.0, "PBEsol": 0.0, "LDA": 0.0, "HSE06": 0.01}, "about_the_edges": "Against the vacuum beside each face. The film's own edges are its last filled and first empty levels, wherever in the film they lie.", "the_film's_own_edges": {"r²SCAN+rVV10": {"top": {"ionisation_energy": 6.38, "electron_affinity": 2.8}, "bottom": {"ionisation_energy": 6.38, "electron_affinity": 2.79}, "gap": 3.58}, "one-shot HSE06": {"top": {"ionisation_energy": 7.14, "electron_affinity": 2.33}, "bottom": {"ionisation_energy": 7.14, "electron_affinity": 2.32}, "gap": 4.81}, "HSE06": {"top": {"ionisation_energy": 7.11, "electron_affinity": 2.41}, "bottom": {"ionisation_energy": 7.1, "electron_affinity": 2.4}, "gap": 4.7}}}, "r²SCAN+rVV10_structure": {"about": "Coordinations are Hoppe's effective ones, with their weighted bond lengths. An anion's charge is Bader's, with its hydrogens'. A face's anions are those down to 1.2 Å under its outer layer of cations.", "space_group_within_0.05_A": "P2_1", "its_cut_leaves_two_like_faces": true, "the_crystal": {"coordination": 7.2, "bond_A": 2.158, "bader_charge_e": 2.69, "anions": ["8 O on 4 cations at 2.20 Å, -1.35 e"]}, "layers_of_cations_from_the_top": {"coordination": [5.5, 6.5, 6.6, 6.6, 6.6, 6.6, 6.5, 5.5], "bond_A": [2.119, 2.126, 2.149, 2.136, 2.136, 2.149, 2.126, 2.119], "bader_charge_e": [2.62, 2.66, 2.69, 2.68, 2.68, 2.69, 2.66, 2.62]}, "spacings_between_them_A": [1.667, 2.022, 2.013, 1.953, 2.013, 2.021, 1.668], "their_changes_from_the_crystal's_percent": [-9.4, 9.8, 9.3, 6.1, 9.3, 9.8, -9.4], "each_face's_anions_and_any_foreign_ones_inside": {"top": ["1 O on 2 cations at 2.04 Å, -1.24 e", "3 O on 3 cations at 2.13 Å, -1.31 e"], "bottom": ["1 O on 2 cations at 2.04 Å, -1.24 e", "3 O on 3 cations at 2.13 Å, -1.31 e"]}, "cell_A": [[5.048, 0.0, 0.0], [0.0, 6.974, 0.0], [0.0, 0.0, 29.2]], "fractional_positions": {"O": "0.8879 0.5393 0.7602; 0.2814 0.0446 0.7383; 0.8021 0.0118 0.7346; 0.3045 0.5172 0.7210; 0.7370 0.3134 0.6845; 0.7719 0.7338 0.6728; 0.2669 0.8055 0.6658; 0.2503 0.2468 0.6587; 0.7800 0.0443 0.6225; 0.7535 0.4840 0.6010; 0.2480 0.5408 0.6006; 0.2215 0.9849 0.5821; 0.7183 0.7913 0.5537; 0.7496 0.2191 0.5354; 0.2488 0.2876 0.5335; 0.2768 0.7207 0.5144; 0.7767 0.5278 0.4856; 0.7485 0.9610 0.4665; 0.2492 0.0291 0.4646; 0.2181 0.4573 0.4463; 0.7212 0.2636 0.4179; 0.7477 0.7075 0.3994; 0.2529 0.7646 0.3990; 0.2797 0.2044 0.3775; 0.7501 0.0019 0.3414; 0.7667 0.4432 0.3341; 0.2716 0.5148 0.3271; 0.2369 0.9354 0.3156; 0.8041 0.7316 0.2791; 0.3016 0.2370 0.2654; 0.7809 0.2041 0.2617; 0.3874 0.7097 0.2398", "Zr": "0.0317 0.2904 0.7290; 0.0385 0.7680 0.7284; 0.5402 0.0314 0.6830; 0.4779 0.5217 0.6602; 0.9712 0.7783 0.6083; 0.0290 0.2520 0.5965; 0.5313 0.5129 0.5406; 0.4667 0.9967 0.5263; 0.9665 0.2517 0.4736; 0.0311 0.7357 0.4595; 0.5286 0.9963 0.4035; 0.4710 0.4702 0.3917; 0.9776 0.7271 0.3398; 0.0398 0.2173 0.3170; 0.5383 0.4808 0.2716; 0.5310 0.9585 0.2710"}}, "notes_on_the_results": {"doubts": ["This film has left the phase that it was cut from, so its values are those of what it became, and its energy for each area isn't that phase's surface energy. "]}, "run_times": ["a crystal's r²SCAN+rVV10 relaxation in VASP, with steps from PET-MAD, 10 runs (12 to 24 atoms): 274 to 1,537 s each on 16 vCPUs (AMD EPYC, Intel Xeon).", "a crystal's r²SCAN+rVV10 relaxation in VASP, with steps from PET-MAD, 3 runs (12 atoms): 330 to 658 s each on 8 vCPUs (AMD EPYC, Intel Xeon).", "a search of the faces with the learned potential PET-MAD, 2 runs (48 atoms): 170 to 240 s each on 16 vCPUs (Intel Xeon).", "a film's r²SCAN+rVV10 relaxation in VASP, with steps from PET-MAD, 6 runs (48 atoms): 466 to 1,895 s each on 16 vCPUs (AMD EPYC, Intel Xeon).", "relaxations with the learned potential PET-MAD, 2 runs (48 atoms): 57 to 106 s each on 8 vCPUs (AMD EPYC, Intel Xeon).", "a film's single points in VASP, in r²SCAN+rVV10, r²SCAN, PBEsol and the LDA, with Bader's charges by critic2 (48 atoms): 638 s on 16 vCPUs (AMD EPYC).", "a film's one-shot HSE06 single point in VASP, after one in r²SCAN+rVV10 (48 atoms): 1,230 s on 16 vCPUs (AMD EPYC).", "a film's HSE06 single point in VASP, after one in r²SCAN+rVV10 (48 atoms): 5,827 s on 32 vCPUs (Intel Xeon).", "a crystal's single points in VASP, in r²SCAN+rVV10, r²SCAN, PBEsol and the LDA, with Bader's charges by critic2, 2 runs (12 atoms): 193 to 198 s each on 8 vCPUs (AMD EPYC).", "a crystal's one-shot HSE06 single point in VASP, after one in r²SCAN+rVV10, 4 runs (12 atoms): 183 to 250 s each on 8 vCPUs (AMD EPYC).", "a crystal's HSE06 single point in VASP, after one in r²SCAN+rVV10, 4 runs (12 atoms): 925 to 1,332 s each on 32 vCPUs (AMD EPYC).", "a crystal's single points in VASP, in r²SCAN+rVV10, r²SCAN, PBEsol and the LDA, with Bader's charges by critic2, 2 runs (12 atoms): 155 to 179 s each on 16 vCPUs (AMD EPYC)."]}